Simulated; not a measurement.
{"formula": "RbLiSO3·2H2O", "space_group": "Cm", "property": "refractive index and optical absorption", "method": {"name": "r²SCAN by independent particles, moved to HSE06's gap, without excitons, local fields, phonons or spin–orbit coupling", "program": "dft", "known_error": "In our tests on 54 crystals with direct gaps over 1.2 eV, it missed the refractive index measured below the gap by 3% on average, while Abbe numbers were about a quarter too high, and absorption near the edge was often only half the measured."}, "notes": ["The onsets share the error of HSE06's gap. In our tests on 19 crystals other than halides to which it gave over 6 eV, HSE06 missed the measured gap, mostly an edge of absorption, by 0.65 eV on average, and was usually too narrow.", "Coordinates of k are in the reciprocal axes of the conventional cell.", "The remaining notes are on the crystal's structure and ground state.", "The gap in r²SCAN is typically 20 to 30% too narrow, by our tests."], "values": {"refractive_index_at_long_wavelengths": 1.54, "electronic_permittivity": 2.38, "refractive_index_at_589_nm": 1.56, "refractive_index_at_589_nm_by_polarisation": {"at 44° from c": 1.53, "at 26° from a": 1.57, "along b": 1.57}, "birefringence_at_long_wavelengths": 0.034, "birefringence_at_589_nm": 0.036, "abbe_number": 57, "onset_of_direct_absorption_at_1_per_μm_eV": 6.67, "onset_above_band_gap_eV": 0.49, "onset_of_direct_absorption_at_10_per_μm_eV": 6.74, "direct_absorption_at_589_nm_per_μm": 0, "efficiency_of_an_ideal_solar_cell_0.5_μm_thick_by_direct_absorption_percent": 0.0}, "structure": {"cell": {"a": 11.385, "b": 5.557, "c": 4.727, "beta": 107.81}, "sites": [["Rb", "2a", 0, 0, 0], ["Li", "2a", 0.3149, 0, 0.3651], ["H", "2a", 0.5341, 0, 0.8084], ["H", "2a", 0.5382, 0, 0.4738], ["H", "4b", 0.221, 0.1365, 0.7524], ["S", "2a", 0.7417, 0, 0.2684], ["O", "2a", 0.2019, 0, 0.6139], ["O", "2a", 0.4831, 0, 0.5985], ["O", "2a", 0.6003, 0, 0.182], ["O", "4b", 0.2743, 0.2809, 0.1101]], "relaxed_in": "r²SCAN", "starting_structure": "a calculated one from the Alexandria database"}, "ground_state": {"method": "r²SCAN", "program": "dft", "energy_above_hull_meV_per_atom": 47, "magnetic_order": "none"}, "notes_on_the_results": {"notes": ["Every transition is moved up by 1.02 eV, which makes the least direct gap 6.67 eV, as in HSE06. The band gap in HSE06 is 6.18 eV, and without phonons nothing is absorbed between the two.", "The transition across r²SCAN's least direct gap, at the zone-boundary point k = (0.5, 0.5, 0), is allowed: its Kane energy 2|p|²/m is 1.25 eV, as a mean over polarisations.", "The polarisations' onsets lie close together: their spread, from where one reaches 1 per μm to where all do, is 0.08 eV.", "Up to 14 eV, the mean ε₂, smoothed by 0.1 eV, has 8 peaks, of which the lowest in energy and the most prominent are 1.7 at 6.9 eV, 1.3 at 7.5 eV, 1.7 at 10.3 eV and 2.2 at 13.2 eV."]}, "run_times": {"this_property": ["HSE06 single point with band energies (12 atoms, 48 k-points, bands at 5 k-points): 12 s on 16 vCPUs (Intel Xeon).", "r²SCAN single point with independent-particle optics (12 atoms, 120 k-points, 60-point k-mesh for the optics, 61 bands, k·p interpolation between the k-points): 41 s on 4 vCPUs (Intel Xeon).", "r²SCAN single point with independent-particle optics (12 atoms, 120 k-points, 1 k-point for the optics, 24 empty bands): 20 s on 4 vCPUs (Intel Xeon).", "Together these used 7.3 vCPU-minutes."]}}